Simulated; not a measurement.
{"formula": "SrMgGe3", "space_group": "Cmcm", "property": "electric field gradients and quadrupole couplings", "method": {"name": "r²SCAN", "program": "dft", "known_error": "In our tests on 74 crystals, 83 quadrupole couplings of various elements lay typically 10% from the measured ones, and within 25% four times in five, though small ones can be far off."}, "notes": ["The gradients are for atoms at rest. Vzz is the tensor's principal value of largest size. A coupling is the size of eQVzz/h, for the isotope's tabulated quadrupole moment Q (Stone, IAEA, INDC(NDS)-0833, 2021). A site's number counts its element's sites in the structure's order."], "caution": "Some of these results are doubtful; see the notes after them.", "values": {"sites": {"Sr": {"Vzz_1e21_V_per_m2": -3.34, "asymmetry": 0.06, "isotope": "87Sr", "quadrupole_coupling_size_MHz": 24.7, "highest_NQR_line_MHz": 4.11}, "Mg": {"Vzz_1e21_V_per_m2": -0.51, "asymmetry": 0.86, "Vzz_axis": "along b (towards a neighbouring Ge)", "isotope": "25Mg", "quadrupole_coupling_size_MHz": 2.44, "highest_NQR_line_MHz": 0.66}, "Ge1": {"Vzz_1e21_V_per_m2": -6.57, "asymmetry": 0.13, "isotope": "73Ge", "quadrupole_coupling_size_MHz": 31.1, "highest_NQR_line_MHz": 5.18}, "Ge2": {"Vzz_1e21_V_per_m2": 9.36, "asymmetry": 0.25, "isotope": "73Ge", "quadrupole_coupling_size_MHz": 44.4, "highest_NQR_line_MHz": 7.36}, "Ge3": {"Vzz_1e21_V_per_m2": 2.51, "asymmetry": 0.94, "isotope": "73Ge", "quadrupole_coupling_size_MHz": 11.9, "highest_NQR_line_MHz": 1.83}}}, "structure": {"cell": {"a": 4.333, "b": 27.116, "c": 3.993}, "sites": [["Sr", "4c", 0, 0.0809, 0.25], ["Mg", "4c", 0, 0.7948, 0.25], ["Ge", "4c", 0, 0.3633, 0.25], ["Ge", "4c", 0, 0.4736, 0.25], ["Ge", "4c", 0, 0.6947, 0.25]], "relaxed_in": "r²SCAN", "starting_structure": "a calculated one from the Alexandria database"}, "ground_state": {"method": "r²SCAN", "program": "dft", "energy_above_hull_meV_per_atom": 95, "magnetic_order": "none"}, "notes_on_the_results": {"notes": ["At Sr, Ge1, Ge2 and Ge3, a coarser mesh of k-points may change the gradient by up to a quarter, or by 0.04 × 10²¹ V/m² where it is small.", "Where the asymmetry is near 1, Vzz's sign and axis say little."]}, "run_times": {"this_property": ["r²SCAN single point with electric field gradients, 2 runs (10 atoms): 13 s (832 k-points) and 21 s (1,680 k-points) on 16 vCPUs (AMD EPYC)."]}}